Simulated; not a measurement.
{"formula": "C14H14S2", "space_group": "P2_1/c", "property": "band gap", "method": {"name": "HSE06, without phonons or spin–orbit coupling, but for the values that name the coupling", "program": "dft", "known_error": "In our tests on crystals of molecules or rare-gas atoms, HSE06's gap was 2 to 4.6 eV narrower than our G₀W₀'s and 3.8 narrower than one measured band gap, though 0.3 above one edge of absorption."}, "notes": ["Coordinates of k are in the reciprocal axes of the conventional cell."], "values": {"band_gap_eV": 4.23, "gap_type": "direct", "valence_top_at": "zone-boundary point k = (0.5, 0, 0)", "conduction_bottom_at": "zone-boundary point k = (0.5, 0, 0)", "least_direct_gap_eV": 4.23, "band_gap_with_spin_orbit_eV": 4.23}, "structure": {"cell": {"a": 5.81, "b": 7.243, "c": 13.881, "beta": 97.09}, "sites": [["C", "4e", 0.0387, 0.0384, 0.3309], ["C", "4e", 0.0685, 0.0287, 0.233], ["C", "4e", 0.1092, 0.0567, 0.0139], ["C", "4e", 0.206, 0.5311, 0.9017], ["C", "4e", 0.2692, 0.5515, 0.7056], ["C", "4e", 0.4053, 0.6122, 0.8742], ["C", "4e", 0.4372, 0.6227, 0.777], ["H", "4e", 0.0653, 0.5852, 0.3202], ["H", "4e", 0.0716, 0.1816, 0.0532], ["H", "4e", 0.1177, 0.6014, 0.1488], ["H", "4e", 0.1866, 0.0993, 0.9496], ["H", "4e", 0.1826, 0.5241, 0.9779], ["H", "4e", 0.4067, 0.1851, 0.7441], ["H", "4e", 0.4644, 0.1682, 0.571], ["S", "4e", 0.3357, 0.5723, 0.5857]], "relaxed_in": "r²SCAN+rVV10", "starting_structure": "a measured one from the Crystallography Open Database"}, "ground_state": {"method": "r²SCAN+rVV10", "program": "dft", "energy_above_hull_meV_per_atom": 135, "band_gap_eV": 3.47, "magnetic_order": "none"}, "notes_on_the_results": {"notes": ["Spin–orbit coupling doesn't change the gap in r²SCAN on this structure, and so is taken not to change HSE06's.", "The remaining notes are on the crystal's structure and ground state.", "Its volume ends 6% smaller than in the measured structure from which it began. The calculation leaves out thermal and zero-point expansion."]}, "run_times": {"this_property": ["HSE06 single point with band energies (60 atoms, 18 k-points, bands at 6 k-points): 98 s on 32 vCPUs (Intel Xeon).", "r²SCAN single point, 2 runs (60 atoms): 9 s (16 k-points) and 17 s (72 k-points) on 16 vCPUs (Intel Xeon).", "r²SCAN single point with band energies, 3 runs (60 atoms, 16 k-points): from 7 s (bands at 20 k-points) to 29 s (bands at 56 k-points) on 16 vCPUs, summing to 47 s.", "r²SCAN+SOC single point with band energies (60 atoms, 16 k-points, with a search for the band edges over many further k-points): 28 s on 16 vCPUs (Intel Xeon).", "Together these used 79 vCPU-minutes.", "Of these, the runs added for a study of the band edges with spin–orbit coupling (methods run: r²SCAN, r²SCAN+SOC) used 27 vCPU-minutes.", "A calculation may also rest on runs that weren't added for it."]}}